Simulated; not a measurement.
{"reaction": "Al(EtCp)3 → Al(EtCp)2 + EtCp", "what": "Loss of EtCp from tris(ethylcyclopentadienyl)aluminium as a radical, in the gas", "ligands": {"EtCp": "ethylcyclopentadienyl"}, "about": "Each species is calculated as one uncharged molecule in vacuum, in its lowest form found, whatever its form in a real solid, liquid or vapour. Molecules are chosen to fill series, and some have never been made.", "series": ["Loss of EtCp from M(EtCp)3 as a radical, in the gas", "Loss of X from AlX3 as a radical, in the gas"], "method": {"program": "The DFT code, in Gaussian basis sets, with all electrons and scalar relativity (X2C).", "structures": "Shapes, conformers and spins were searched with the learned potential OrbMol-v2. The lowest few of each spin were then relaxed in PBE0-D3(BJ), which also gave the harmonic vibrations. That used x2c-TZVPPall on C and H, and the energies' basis on other atoms.", "energies": "Single points on those structures, each with a search for lower electronic states, in x2c-TZVPPall (quadruple zeta from K on) with added diffuse functions, and with no counterpoise correction. Open shells are unrestricted, and so is a singlet where that lowers it. Each species has the spin that is lowest in ωB97M-V, which is the main method. ωB97M(2) is a double hybrid.", "thermal_terms": "An ideal gas at 1 bar, of rigid rotors with PBE0-D3(BJ)'s unscaled harmonic vibrations. The entropy of modes under about 100 cm⁻¹ is damped by Grimme's formula. Only one conformer counts, so entropies and free energies of floppy molecules are rough. All the methods share these terms, and the spin–orbit shift.", "charges_and_bond_orders": "Intrinsic charges and spin populations come from the DFT code's own form of intrinsic atomic orbitals, and bond orders are Wiberg–Mayer indices in similar orbitals.", "spin_orbit_coupling": "Only degenerate radicals' first-order lowering is counted, from their PBE0 orbitals, or for a free atom from the DFT code's built-in PBE atom."}, "check_against_measurements": "This reaction counts as unchecked, as the check had too few cases like it. On 36 measured main-group bond enthalpies (nearly all to H, halogens or alkyls, and none of them to Ga or In), ωB97M-V is off by a mean of 10 kJ/mol (3.1%), and passes the marks that were set beforehand.", "check_of_the_search": "Of 139 random reactions that were searched again, with 2.5 times the effort and other random starts, 0 of 263 species and 2 of 32 saddles came out over 4 kJ/mol lower. The largest fall in a barrier was 41 kJ/mol (13%). The reaction enthalpies moved by a mean of 0.1 kJ/mol (0.04%). That leaves out 1 whose repeat hadn't ended.", "products_less_reactants": {"enthalpy_at_298_K_kJ_per_mol": {"ωB97M-V": 274.4, "PBE0-D3(BJ)": 262.6, "r²SCAN-D4": 254.5, "ωB97M(2)": 274.9}, "agreement": "The 4 values agree on its sign. They span 20 kJ/mol, or 7% of ωB97M-V's.", "its_parts_kJ_per_mol": {"ωB97M-V electronic energy": 284.8, "spin–orbit shift": 0.0, "PBE0-D3(BJ) zero-point energy": -11.5, "heating to 298 K": 1.1}, "PBE0-D3(BJ)_entropy_at_298_K_J_per_mol_K": 210, "ωB97M-V_Gibbs_energy_at_1_bar_kJ_per_mol": {"298 K": 212, "500 K": 166, "700 K": 121}, "D3(BJ)_dispersion's_part_of_PBE0's_value_kJ_per_mol": 40.0}, "the_broken_bond_in_PBE0-D3(BJ)": {"ligand": "EtCp", "binds": "by 1 of its 5 possible donor atoms", "distances_Å": {"Al–C": [2.03, 2.543, 2.75, 3.267, 3.359]}, "sum_of_those_bonds'_orders": 0.85, "relaxed_force_constant_N_per_m": 144, "ligand's_intrinsic_charge_e": -0.4, "ligand's_Bader_charge_e": -0.75, "electronic_energy_to_part_the_unrelaxed_fragments_kJ_per_mol": 336, "their_relaxation_afterwards_kJ_per_mol": {"the rest": -31, "the ligand": -33}}, "ceilings_on_the_rate": {"method": "A rough ceiling, as no path was searched: the equilibrium constant, times the rate at which the two products would rejoin if every collision of hard spheres 5 Å across did so, and at most kT/h. A barrier to rejoining, a change of spin or the need to line up makes the real rate lower, perhaps by powers of ten. It's the forward rate alone, in the high-pressure limit, so a small molecule at a reactor's pressure can be far slower, and a surface far faster. The rates aren't checked against measurements, and an error of 10 kJ/mol changes one 8-fold at 300 °C. The methods share their entropies, whose error can be tenfold too, and isn't in the spread.", "200 °C": {"log10_of_the_rate_per_s": {"ωB97M-V": -9.3, "PBE0-D3(BJ)": -8.0, "r²SCAN-D4": -7.1, "ωB97M(2)": -9.4}, "spread_across_methods_in_powers_of_ten": 2.3, "in_ωB97M-V": {"set_by": "the products' parting", "ΔH_kJ_per_mol": 273, "log10_of_the_prefactor_of_exp(−ΔH/RT)_per_s": 20.8}}, "300 °C": {"log10_of_the_rate_per_s": {"ωB97M-V": -4.0, "PBE0-D3(BJ)": -2.9, "r²SCAN-D4": -2.2, "ωB97M(2)": -4.0}, "spread_across_methods_in_powers_of_ten": 1.9, "in_ωB97M-V": {"set_by": "the products' parting", "ΔH_kJ_per_mol": 272, "log10_of_the_prefactor_of_exp(−ΔH/RT)_per_s": 20.8}}, "400 °C": {"log10_of_the_rate_per_s": {"ωB97M-V": -0.2, "PBE0-D3(BJ)": 0.7, "r²SCAN-D4": 1.3, "ωB97M(2)": -0.3}, "spread_across_methods_in_powers_of_ten": 1.6, "in_ωB97M-V": {"set_by": "the products' parting", "ΔH_kJ_per_mol": 271, "log10_of_the_prefactor_of_exp(−ΔH/RT)_per_s": 20.8}}}, "species": [{"species": "Al(EtCp)3", "name": "tris(ethylcyclopentadienyl)aluminium", "formula": "C21H27Al", "spin": "singlet", "starts_relaxed": {"by the learned potential": 60, "by DFT, until clearly higher": 4}, "in_PBE0-D3(BJ)": {"bonds_to_the_centre": [{"ligand": "EtCp", "count": 1, "binds": "by 2 of its 5 possible donor atoms", "distances_Å": {"Al–C": [2.091, 2.213, 2.717, 2.844, 3.09]}, "sum_of_those_bonds'_orders": 0.9, "ligand's_intrinsic_charge_e": -0.38}, {"ligand": "EtCp", "count": 1, "binds": "by 2 of its 5 possible donor atoms", "distances_Å": {"Al–C": [2.136, 2.144, 2.749, 2.754, 3.056]}, "sum_of_those_bonds'_orders": 0.94, "ligand's_intrinsic_charge_e": -0.36}, {"ligand": "EtCp", "count": 1, "binds": "by 1 of its 5 possible donor atoms", "distances_Å": {"Al–C": [2.03, 2.543, 2.75, 3.267, 3.359]}, "sum_of_those_bonds'_orders": 0.85, "relaxed_force_constant_N_per_m": 144, "ligand's_intrinsic_charge_e": -0.4}], "angles_degrees": {"EtCp–Al–EtCp": [116, 121, 122]}, "centre's_charge_e": {"intrinsic": 1.14, "Bader": 2.29}, "dipole_moment_D": 0.49, "highest_filled_level_eV": -5.96, "orbital_gap_eV": 5.44, "zero_point_energy_kJ_per_mol": 1102.1, "entropy_at_298_K_J_per_mol_K": 663, "strongest_harmonic_infrared_bands_[cm⁻¹,km/mol]": [[494, 125], [801, 106], [813, 117], [824, 339], [3124, 165]], "atoms_Å": "Al 0.000 0.000 0.000; C -1.335 0.415 -2.756; C 0.017 0.740 -2.615; C 1.122 0.341 -3.538; C 2.486 0.232 -2.875; C 0.151 1.517 -1.431; C -1.177 1.665 -0.860; C -2.062 0.976 -1.698; H -1.740 -0.221 -3.531; H 1.180 1.072 -4.354; H 0.863 -0.608 -4.017; H 2.473 -0.501 -2.066; H 2.797 1.185 -2.446; H 3.248 -0.072 -3.595; H 1.007 2.109 -1.142; H -1.428 2.323 -0.042; H -3.122 0.858 -1.524; C -1.181 -1.775 -0.145; C -1.079 -2.238 1.188; C -2.161 -2.180 2.218; C -2.851 -0.825 2.305; C 0.221 -2.721 1.373; C 0.948 -2.574 0.188; C 0.109 -1.993 -0.783; H -2.089 -1.528 -0.672; H -1.738 -2.443 3.191; H -2.911 -2.948 1.998; H -2.140 -0.040 2.571; H -3.302 -0.549 1.349; H -3.642 -0.832 3.057; H 0.618 -3.085 2.311; H 1.988 -2.825 0.043; H 0.292 -1.931 -1.845; C 2.199 0.433 1.200; C 2.591 1.732 0.977; C 3.849 2.203 0.321; C 4.873 1.112 0.071; C 1.556 2.593 1.463; C 0.536 1.836 1.975; C 0.860 0.439 1.786; H 2.774 -0.459 1.003; H 4.294 2.989 0.942; H 3.603 2.696 -0.628; H 5.772 1.518 -0.396; H 4.476 0.340 -0.592; H 5.167 0.629 1.005; H 1.577 3.674 1.408; H -0.375 2.205 2.426; H 0.540 -0.331 2.479"}}, {"species": "Al(EtCp)2", "name": "bis(ethylcyclopentadienyl)aluminium", "formula": "C14H18Al", "spin": "doublet", "⟨S²⟩_in_ωB97M-V": 0.751, "starts_relaxed": {"by the learned potential": 44, "by DFT, until clearly higher": 2}, "in_PBE0-D3(BJ)": {"bonds_to_the_centre": [{"ligand": "EtCp", "count": 2, "binds": "by 5 of its 5 possible donor atoms", "distances_Å": {"Al–C": [2.242, 2.288, 2.406, 2.449, 2.539]}, "sum_of_those_bonds'_orders": 0.99, "ligand's_intrinsic_charge_e": -0.37}], "angles_degrees": {"EtCp–Al–EtCp": [159]}, "centre's_charge_e": {"intrinsic": 0.74, "Bader": 1.68}, "centre's_intrinsic_spin_population": 0.9, "dipole_moment_D": 0.97, "highest_filled_level_eV": -4.48, "orbital_gap_eV": 2.9, "zero_point_energy_kJ_per_mol": 733.8, "entropy_at_298_K_J_per_mol_K": 528, "strongest_harmonic_infrared_bands_[cm⁻¹,km/mol]": [[391, 162], [786, 104], [800, 171], [858, 166], [3127, 112]], "atoms_Å": "Al 0.000 0.000 0.000; C 2.178 -0.519 -0.115; C 1.489 -1.728 0.178; C 1.601 -2.511 1.449; C 0.378 -3.347 1.784; C 0.788 -2.093 -0.998; C 1.060 -1.147 -2.002; C 1.904 -0.166 -1.461; H 2.838 0.004 0.561; H 2.476 -3.167 1.375; H 1.821 -1.824 2.272; H 0.182 -4.090 1.008; H -0.513 -2.724 1.876; H 0.517 -3.883 2.724; H 0.138 -2.949 -1.099; H 0.619 -1.128 -2.987; H 2.268 0.715 -1.967; C -0.413 0.331 2.178; C 0.092 1.560 1.672; C 1.392 2.193 2.055; C 1.991 3.096 0.990; C -0.921 2.107 0.845; C -2.035 1.250 0.863; C -1.724 0.145 1.671; H 0.100 -0.316 2.874; H 1.239 2.773 2.973; H 2.105 1.408 2.323; H 2.941 3.517 1.324; H 2.170 2.548 0.063; H 1.326 3.930 0.758; H -0.840 3.024 0.281; H -2.935 1.373 0.280; H -2.358 -0.707 1.860"}}, {"species": "EtCp", "name": "ethylcyclopentadienyl radical", "formula": "C7H9", "smiles": "CCC1=CC=C[CH]1", "spin": "doublet", "⟨S²⟩_in_ωB97M-V": 0.765}], "run_times": ["search over shapes, conformers and spins, with the learned potential OrbMol-v2, 3 runs (16 to 49 atoms): 31 to 1,563 s each on 4 vCPUs (AMD EPYC).", "PBE0-D3(BJ) relaxations and vibrations, in the DFT code (49 atoms): 818 s on 32 vCPUs (AMD EPYC).", "single points in four functionals, with PBE0's charges and bond orders, in the DFT code (49 atoms): 335 s on 32 vCPUs (AMD EPYC).", "PBE0-D3(BJ) relaxations and vibrations, in the DFT code (33 atoms): 468 s on 16 vCPUs (AMD EPYC).", "single points in four functionals, with PBE0's charges and bond orders, in the DFT code (33 atoms): 137 s on 16 vCPUs (AMD EPYC).", "PBE0-D3(BJ) relaxations and vibrations, in the DFT code (16 atoms): 40 s on 8 vCPUs (AMD EPYC).", "single points in four functionals, with PBE0's charges and bond orders, in the DFT code (16 atoms): 56 s on 8 vCPUs (AMD EPYC).", "PBE0-D3(BJ) single points of the two unrelaxed fragments, in the DFT code (33 atoms): 14 s on 16 vCPUs (AMD EPYC)."]}